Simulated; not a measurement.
{"formula": "SiC", "space_group": "P6_3mc", "property": "band gap under pressure", "method": {"name": "r²SCAN, from cells of slightly less and more volume with the shape and atoms relaxed, at 0 K", "program": "dft", "known_error": "In our tests of r²SCAN on nine mostly stiff crystals without moments, the gap's dE/d ln V was on average 1.0 eV from the measured one and its dE/dP 7 meV per GPa, though a soft crystal's error per GPa can be many times that."}, "notes": ["The remaining notes are on the crystal's structure and ground state.", "The gap in r²SCAN is typically 20 to 30% too narrow, by our tests."], "caution": "Some of these results are doubtful; see the notes after them.", "values": {"gap_slope_with_pressure_meV_per_GPa": 0.4, "gap_slope_with_log_volume_eV": -0.1, "least_direct_gap_slope_with_log_volume_eV": -0.34, "hydrostatic_bulk_modulus_GPa": 228}, "measured": ["Measured on SiC (cubic, F-43m): bulk modulus 225 GPa.", "Measured on SiC (phase not stated): bulk modulus 220 GPa (approximate).", "Measured on SiC (phase not stated): bulk modulus 214 GPa (ceramic, armour-grade tile, density 3.155 g/cm3, ultrasonic).", "Measured on SiC (3C, F-43m): pressure slope of the gap -4 meV/GPa (indirect gap, initial slope at zero pressure, corrected for TO(X) phonon shift, optical absorption).", "Measured on SiC (3C, F-43m): pressure slope of the gap -3.4 meV/GPa (reanalysed experimental data, absorption edge).", "Measured on SiC (3C, F-43m): pressure slope of the gap -3.4 meV/GPa (from re-analysis of measured pressure data)."], "structure": {"cell": {"a": 3.078, "c": 40.289}, "sites": [["Si", "2a", 0, 0, 0], ["Si", "2a", 0, 0, 0.125], ["Si", "2a", 0, 0, 0.2501], ["Si", "2b", "1/3", "2/3", 0.0625], ["Si", "2b", "1/3", "2/3", 0.3125], ["Si", "2b", "1/3", "2/3", 0.4376], ["Si", "2b", "1/3", "2/3", 0.6876], ["Si", "2b", "1/3", "2/3", 0.8751], ["C", "2a", 0, 0, 0.0469], ["C", "2a", 0, 0, 0.1719], ["C", "2a", 0, 0, 0.297], ["C", "2b", "1/3", "2/3", 0.1095], ["C", "2b", "1/3", "2/3", 0.3594], ["C", "2b", "1/3", "2/3", 0.4844], ["C", "2b", "1/3", "2/3", 0.7346], ["C", "2b", "1/3", "2/3", 0.9221]], "relaxed_in": "r²SCAN", "starting_structure": "a calculated one from the Materials Project"}, "ground_state": {"method": "r²SCAN", "program": "dft", "energy_above_hull_meV_per_atom": 0, "band_gap_eV": 2.34, "magnetic_order": "none"}, "notes_on_the_results": {"notes": ["With 2% less and more volume (steps of 0.02 in ln V), and the shape and atoms relaxed, the pressure changes by +4.73 and −4.38 GPa, which is a bulk modulus of 228 GPa. Each 1% of volume changes a by 0.33% and c by 0.33%.", "The r²SCAN gap changes by +2 meV when squeezed and by −3 meV when stretched, so dE/d ln V is −0.10 eV and dE/dP is 0.4 meV per GPa.", "The least direct gap changes by +6 meV when squeezed and by −7 meV when stretched, so its dE/d ln V is −0.34 eV and its dE/dP is 1.5 meV per GPa.", "A slope of under 1 eV in the volume is within the method's error, so even its sign is unsure.", "The remaining notes are on the crystal's structure and ground state.", "One structure of this formula that might lie lower, SiC (a second form in space group R3m, with 98 atoms in its primitive cell), went uncalculated, so the energy above the hull may be too low."]}, "run_times": {"this_property": ["r²SCAN relaxation in a fixed cell, 5 runs (32 atoms, 144 k-points): from 7 s (1 step) to 19 s (4 steps) on 16 vCPUs (AMD EPYC), summing to 64 s.", "r²SCAN single point with band energies, 3 runs (32 atoms, 64 k-points, bands at 23 k-points): 9 to 10 s each on 16 vCPUs (AMD EPYC), summing to 28 s.", "Together these used 25 vCPU-minutes."]}}